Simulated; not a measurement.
{"material": "amorphous Ge₃₈S₃₈Te₂₄", "family": "infrared chalcogenide glasses", "design": {"base": "S", "second": "Te", "second_percent": 24, "third": "Ge", "third_percent": 38, "fourth": null, "fourth_percent": 0}, "nominal_atomic_percent": {"Ge": 38.0, "S": 38.0, "Te": 24.0}, "method": "One cell of this glass, which learned potentials quenched from the melt and DFT then relaxed. One cell's values scatter about the glass's. The melts were cooled under a load, which was chosen to bring six trial glasses near their measured densities. So fast a quench leaves more disorder than a real glass has, and the composition may really crystallise or unmix. VASP then calculated the cells in r²SCAN+rVV10 at one k-point, without spin. A learned potential proposes how the ions follow a strain or a field, and directions in which it slides are pinned. That can leave one cell's modulus a fifth too high. The moduli are Voigt's averages, an upper bound. Neighbours are counted within 0.4 Å of the sum of their covalent radii but not across four-membered rings, and their means are over the atoms. The mean bond length averages each kind of bond's median. The formation energy is from the elements' crystals and molecules, with no correction. The electrons' responses are plain r²SCAN's. The spectrum is of independent electrons on a finer mesh, with the empty bands raised by HSE06's shift. Tauc's line is fitted where α is 100,000 to 400,000 per cm. The index is at 1550 nm, from that spectrum alone. The index leaves out the defects' absorption, below the Tauc gap or under 0.25 eV in r²SCAN. A nearly gapless cell's index can be a fifth from the others'.", "check_against_measurements": {"summary": "Against measurements on chalcogenide films and glasses, this method's mean error, and its root-mean-square error in a change, were: density 3% low and 4% (32 cases, and 1 with no value); Young's modulus 14% low and 20% (32 cases); index 7% high and 11% (18 cases); dielectric constant κ 4% high and 24% (8 cases, and 2 with no value); Tauc gap 22% low and 29% (27 cases). Over amorphous materials of all sorts, they were 1% high and 2% for 50 bond lengths, and 1% high and 13% for 53 coordination numbers. Between like materials the Tauc gap did no better than predicting no change. There were too few cases to judge dielectric constant κ. No formation energy or thermal conductivity was compared.", "properties": {"density": {"bar": "met", "least_change_taken_as_resolved": "10%"}, "Young's modulus": {"bar": "missed, with an error in a change of 20%, against a bar of 13% and 44% for predicting no change", "least_change_taken_as_resolved": "22%"}, "refractive index": {"bar": "missed, with an error in a change of 11%, against a bar of 3.5% and 22% for predicting no change", "least_change_taken_as_resolved": "13%"}, "mean bond length": {"bar": "missed, with an error in a change of 2.7% among films, against a bar of 2% and 22% for predicting no change", "least_change_taken_as_resolved": "4%"}, "mean coordination number": {"bar": "missed, with an error in a change of 13% (15% among films), against a bar of 10% and 69% for predicting no change", "least_change_taken_as_resolved": "17%"}}, "failed": {"Tauc gap, between like materials": "an error in a change of 29%, against a bar of 9% and 24% for predicting no change"}}, "atoms_in_the_cell": {"Ge": 38, "S": 38, "Te": 24}, "density_g_per_cm3": 4.16, "youngs_modulus_gpa": 27.125, "mean_coordination": 2.7, "mean_bond_length_angstrom": 2.421, "formation_energy_ev_per_atom": -0.138, "bulk_modulus_gpa": 19.501, "shear_modulus_gpa": 10.695, "failures": [], "structure_from_the_learned_potential": {"cubic_cell_side_angstrom": 14.11, "positions_angstrom": {"Ge": [[10.48, 11.789, 10.612], [1.159, 10.943, 12.239], [4.424, 10.285, 10.131], [4.038, 3.495, 6.709], [7.593, 9.536, 9.215], [8.013, 0.363, 5.368], [4.652, 12.526, 12.122], [7.349, 6.06, 10.235], [5.717, 3.982, 12.598], [9.314, 7.525, 2.365], [11.965, 4.113, 2.463], [4.959, 1.655, 13.279], [4.319, 7.285, 12.157], [3.002, 6.703, 5.633], [7.96, 10.366, 1.293], [8.419, 3.949, 0.994], [13.202, 10.941, 6.078], [10.323, 2.44, 3.356], [7.76, 0.077, 1.048], [8.805, 2.246, 6.974], [5.917, 9.623, 3.96], [6.773, 5.914, 6.605], [0.744, 7.22, 13.361], [9.733, 7.409, 7.711], [13.265, 4.167, 12.698], [2.429, 10.262, 5.119], [8.859, 13.123, 8.196], [11.057, 2.082, 8.453], [10.4, 5.524, 1.046], [5.418, 13.949, 7.298], [2.169, 13.802, 0.025], [12.999, 10.125, 13.43], [1.379, 3.896, 4.455], [11.782, 1.052, 11.478], [13.826, 13.008, 3.344], [12.338, 3.719, 5.934], [12.808, 8.888, 9.827], [10.878, 10.469, 3.196]], "S": [[8.93, 6.09, 6.059], [9.399, 8.931, 0.429], [10.968, 13.203, 12.259], [5.86, 0.244, 11.779], [0.38, 3.421, 6.399], [2.73, 1.631, 13.114], [6.443, 4.889, 0.419], [2.356, 8.582, 6.637], [5.824, 0.599, 5.086], [7.613, 0.878, 8.524], [8.973, 9.449, 7.387], [11.338, 1.788, 5.292], [3.888, 5.085, 11.878], [3.724, 9.983, 3.384], [11.929, 5.285, 4.425], [0.468, 13.081, 12.892], [3.145, 12.148, 10.484], [7.847, 12.206, 14.071], [6.05, 9.316, 1.622], [6.332, 3.732, 6.713], [11.274, 8.328, 3.405], [8.261, 11.919, 10.037], [3.465, 3.094, 4.563], [9.509, 6.336, 9.686], [0.723, 5.085, 14.01], [13.254, 8.201, 0.461], [3.431, 8.302, 10.322], [10.269, 2.392, 10.589], [11.554, 4.251, 7.914], [1.499, 6.115, 4.089], [3.766, 12.238, 14.104], [8.079, 12.365, 6.275], [3.088, 5.395, 7.435], [7.141, 3.91, 10.842], [11.267, 11.651, 5.053], [8.65, 10.885, 3.337], [6.156, 6.914, 8.512], [5.818, 10.656, 11.851]], "Te": [[9.474, 14.009, 3.081], [13.615, 1.196, 9.576], [12.322, 7.798, 7.486], [0.112, 2.665, 2.511], [10.851, 9.347, 11.572], [11.89, 11.73, 1.11], [0.188, 3.803, 10.301], [11.481, 12.647, 8.419], [3.591, 1.675, 8.384], [2.713, 12.355, 6.687], [0.287, 10.329, 3.675], [5.495, 10.552, 7.839], [5.47, 1.092, 1.67], [2.11, 14.026, 2.613], [0.078, 11.044, 9.667], [11.06, 5.57, 12.645], [8.804, 1.832, 13.588], [8.009, 3.609, 3.559], [5.4, 6.77, 4.512], [0.295, 7.051, 10.768], [0.31, 13.556, 5.987], [3.025, 8.147, 0.119], [6.896, 7.627, 12.228], [12.851, 1.839, 13.717]]}}, "structure_relaxed_by_dft": {"cubic_cell_side_angstrom": 14.112, "positions_angstrom": {"Ge": [[10.438, 11.797, 10.604], [1.163, 10.91, 12.195], [4.435, 10.227, 10.184], [4.102, 3.548, 6.691], [7.593, 9.451, 9.227], [8.014, 0.392, 5.374], [4.647, 12.479, 12.166], [7.382, 6.039, 10.228], [5.72, 3.939, 12.595], [9.224, 7.535, 2.319], [12.009, 4.122, 2.405], [4.969, 1.637, 13.277], [4.376, 7.212, 12.162], [3.045, 6.748, 5.602], [7.952, 10.427, 1.255], [8.38, 3.998, 0.977], [13.167, 10.971, 6.156], [10.343, 2.462, 3.313], [7.795, 0.105, 1.05], [8.938, 2.222, 6.959], [5.836, 9.727, 3.941], [6.816, 5.966, 6.606], [0.754, 7.17, 13.358], [9.764, 7.412, 7.7], [13.243, 4.143, 12.741], [2.376, 10.255, 5.102], [8.775, 13.073, 8.188], [11.175, 2.006, 8.473], [10.377, 5.569, 1.059], [5.432, 14.038, 7.355], [2.143, 13.796, 0.0], [12.988, 10.086, 13.435], [1.441, 3.945, 4.455], [11.816, 1.01, 11.511], [13.75, 13.056, 3.375], [12.358, 3.732, 5.896], [12.787, 8.879, 9.818], [10.834, 10.474, 3.238]], "S": [[8.986, 6.054, 6.071], [9.362, 8.966, 0.39], [10.959, 13.179, 12.284], [5.817, 0.204, 11.756], [0.413, 3.542, 6.4], [2.723, 1.649, 13.149], [6.338, 4.867, 0.434], [2.341, 8.597, 6.633], [5.816, 0.713, 5.144], [7.703, 0.918, 8.538], [8.952, 9.426, 7.361], [11.379, 1.789, 5.243], [3.906, 5.037, 11.801], [3.621, 9.915, 3.334], [11.907, 5.293, 4.387], [0.471, 13.068, 12.833], [3.137, 12.093, 10.522], [7.82, 12.253, 14.026], [6.013, 9.433, 1.592], [6.38, 3.785, 6.722], [11.149, 8.324, 3.467], [8.206, 11.899, 10.046], [3.521, 3.114, 4.552], [9.546, 6.347, 9.683], [0.729, 5.038, 14.042], [13.286, 8.166, 0.484], [3.493, 8.207, 10.323], [10.341, 2.372, 10.595], [11.595, 4.206, 7.913], [1.554, 6.161, 4.031], [3.743, 12.227, 0.041], [7.983, 12.364, 6.243], [3.113, 5.429, 7.398], [7.207, 3.894, 10.865], [11.217, 11.661, 5.093], [8.614, 10.967, 3.306], [6.168, 6.931, 8.525], [5.809, 10.596, 11.932]], "Te": [[9.513, 14.031, 3.077], [13.725, 1.095, 9.685], [12.355, 7.83, 7.443], [0.186, 2.617, 2.586], [10.791, 9.322, 11.523], [11.868, 11.682, 1.133], [0.155, 3.82, 10.346], [11.385, 12.72, 8.393], [3.657, 1.779, 8.426], [2.753, 12.362, 6.61], [0.189, 10.349, 3.724], [5.515, 10.559, 7.905], [5.476, 1.051, 1.671], [2.057, 14.031, 2.601], [0.058, 11.043, 9.664], [11.067, 5.583, 12.654], [8.774, 1.866, 13.554], [8.005, 3.612, 3.561], [5.465, 6.838, 4.5], [0.257, 6.999, 10.741], [0.332, 13.618, 6.007], [3.048, 8.075, 0.112], [6.957, 7.568, 12.27], [12.844, 1.815, 13.772]]}}, "run_times": ["melt and quench on a learned NEP in LAMMPS, and an anneal on PET-MAD-S 1.6, 6 runs (100 atoms): 888 to 1,217 s each on 4 vCPUs (AMD EPYC, Intel Xeon).", "r²SCAN+rVV10 relaxation in VASP, 6 runs (100 atoms): 269 to 1,608 s each on 16 vCPUs (AMD EPYC, Intel Xeon).", "r²SCAN response to a field in VASP, 3 runs (100 atoms): 1,191 to 4,229 s each on 16 vCPUs (AMD EPYC, Intel Xeon).", "r²SCAN+rVV10 force constants in VASP, 3 runs (100 atoms): 592 to 641 s each on 16 vCPUs (AMD EPYC, Intel Xeon).", "r²SCAN+rVV10 elastic constants in VASP, 6 runs (100 atoms): 611 to 1,251 s each on 16 vCPUs (AMD EPYC, Intel Xeon).", "HSE06 levels in VASP, 4 runs (100 atoms): 141 to 240 s each on 16 vCPUs (AMD EPYC, Intel Xeon).", "r²SCAN optical spectrum in VASP, 4 runs (100 atoms): 375 to 427 s each on 16 vCPUs (Intel Xeon).", "r²SCAN response to a field in VASP, with no result: 3,546 s on 16 vCPUs (Intel Xeon)."]}